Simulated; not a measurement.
{"formula": "Ag3GeF9", "space_group": "C2/c", "property": "effective masses", "method": {"name": "r²SCAN without spin–orbit coupling or phonons, as the bare bands' conductivity masses, averaged over each edge's carriers at 300 K", "program": "The DFT code and BoltzTraP2 26.3.1"}, "notes": ["A carrier's mass is the harmonic mean over directions.", "The distance to the next band is the least at one k-point, among the states within 0.1 eV of the edge.", "The moments are held in their order, which a real crystal may have lost at 300 K. Another order, even of nearly the same energy, can halve or double a heavy mass.", "The remaining notes are on the crystal's structure and ground state.", "r²SCAN can choose the wrong magnetic order, or give one to a crystal that really has none."], "caution": "Some of these results are doubtful; see the notes after them.", "values": {"electron_mass_mₑ": 7.4, "electron_masses_by_direction_mₑ": {"at 2° from c": 3.5, "along b": 11, "at 2° from the normal to the bc plane": 38}, "electron_density_of_states_mass_mₑ": 5.4, "effective_density_of_conduction_states_at_300_K_per_cm3": 3.2e+20, "distance_to_the_next_conduction_band_of_its_spin_eV": 0.03, "hole_mass_mₑ": 11, "hole_masses_by_direction_mₑ": {"at 10° from [10−1]": 5.6, "along b": 13, "at 5° from [101]": 38}, "hole_density_of_states_mass_mₑ": 9.4, "effective_density_of_valence_states_at_300_K_per_cm3": 7.3e+20, "distance_to_the_next_valence_band_of_its_spin_eV": 0.0}, "structure": {"cell": {"a": 12.953, "b": 6.05, "c": 9.912, "beta": 99.23}, "sites": [["Ag", "4e", 0, 0.449, 0.25], ["Ag", "8f", 0.1931, 0.1129, 0.8158], ["Ge", "4a", 0, 0, 0], ["F", "4c", 0.25, 0.25, 0], ["F", "8f", 0.0435, 0.2169, 0.8951], ["F", "8f", 0.0822, 0.1914, 0.4307], ["F", "8f", 0.1047, 0.0633, 0.1394], ["F", "8f", 0.1622, 0.5049, 0.2245]], "relaxed_in": "r²SCAN", "starting_structure": "a calculated one from the Alexandria database"}, "ground_state": {"method": "r²SCAN", "program": "dft", "energy_above_hull_meV_per_atom": 37, "magnetic_order": "antiferromagnetic"}, "notes_on_the_results": {"notes": ["The gap of these bands, 0.31 eV, is well under HSE06's, 1.04, so their edges may be other states than the real ones, or have other shapes.", "The magnetic cell is twice as large as the crystal's primitive cell. That folds the bands, so the next band can be the same one, brought from another wavevector.", "The remaining notes are on the crystal's structure and ground state.", "Against the structure on which the magnetic orders were first compared, the lowest one's relaxation strains the crystal by up to 1.1% and shifts atoms by up to 0.15 Å.", "Without a U, the gap in r²SCAN of a compound with moments on an open d shell can be several times too narrow."], "on_the_method": {"known_error": "We have no test on magnets or on bands as narrow as its electrons' and holes', whose masses depend strongly on the functional, and whose real carriers often hop as small polarons."}}, "run_times": {"this_property": ["r²SCAN single point with band energies, 10 runs (52 atoms, 120 k-points, spin-polarised): from 60 s (bands at 1 k-point) to 3.8 min (bands at 160 k-points) on 16 vCPUs, summing to 26 min.", "BoltzTraP2, band interpolation and Boltzmann transport (52 atoms, 16 bands, 390 irreducible k-points): 4 s on 4 vCPUs (Intel Xeon).", "Together these used 7.0 vCPU-hours."]}}